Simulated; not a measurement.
{"series": "Scattering at Rh(111), under a thin layer or a sheet", "what_changes": "the layer", "about": "These values are gathered from the members' own records, and the series may have further members that aren't given here. A pair of members is compared in the methods that have both. The methods disagree on it if two put it in opposite orders, each by more than any stated margin, and it's otherwise too close to tell if one is within that margin. Signs are counted likewise. A percentage is null where the mean size is within the margin. Agreement between methods doesn't show that they're right.", "quantities": [{"quantity": "drift_lost", "methods_and_checks": ["Plane-wave PAW DFT in the DFT code gave the probabilities with which the face reflects each Bloch state at the Fermi level of a half-infinite crystal into each other one. Boltzmann's equation then gave what that costs a current along the face, with the crystal's own band velocities and one mean free path for all states. Nothing is fitted. Structures were relaxed in r²SCAN (with rVV10 under a sheet), in cells about 1 nm wide, but for steps and ordered layers. A learned potential first relaxed any defects and roughness, and annealed or melted any cover that was laid at random, which may have ordered. All methods share those structures. Faces and their endings were chosen by their geometry, and not by their energies. drift_lost is 0 for a face that keeps every electron's velocity along it, and 1 for a diffuse one, and it passes 1 where electrons are turned back. One minus it is the specularity that gives a thick film the same resistivity under Fuchs' boundary condition on this crystal's own Fermi surface. That isn't the one that the free-electron formula would fit, nor the share that keeps its wavevector. The added resistivity times the thickness is for one such face on a film that is much thicker than the mean free path, and doesn't depend on that path. Both are means over the current's directions in the face, unless one is named. A point defect's cross-section is the rise in drift_lost over the flat bare face's, times the area for each defect. The atoms are frozen. Left out are roughness on scales beyond the cell, any conduction by surface states or by a covering layer itself, collisions while an electron lingers at the face, and a thin film's own quantised bands. This method missed its lab check. The main method differed from 14 measured rises in resistivity of thin single-crystal films, of 6 elemental metals, by a factor of 1.8 on average (all too low), with a guessed roughness or cover and the other face diffuse. In the one magnet it was over fourfold too low. It differed from 12 measured effects of covering or roughening a face by a factor of 2.0 on average, and on differences between one metal's covers did hardly better than predicting none. Nearly all of those measurements are from one laboratory. No compound has a firm check. Earlier calculations of scattering at faces missed too. For adsorbates in eight small cells, a cutoff of 570 eV, a thicker slab and a denser self-consistent mesh each moved drift_lost by at most 1.5%, four times the summed k-points by at most 3% (but one bare face's by 7%), and a deeper and finer relaxation by at most 6%. Cells 1.5 times as wide moved it by at most 3% for four rough faces and by +13% for an oxidised one, and raised four lone adsorbates' cross-sections by 0 to 23%. A smearing of 0.2 eV can itself change a face's reflections. Quantum wave packets, in tight-binding models fitted to DFT, were run on wide unrelaxed films 4 to 10 nm thick, with a lifetime of 15 fs. Their rise over the bulk's resistivity was the following multiple of this model's for the same finite film: 1.07 to 1.4 for rough Cu(111) and Cu(100), 1.4 to 1.6 for rough Rh(111), 1.6 to 2.4 for rough Mo(100), 0.8 to 0.9 for flat Cu(111), 1.2 to 1.3 for flat Rh(111), and 1.6 to 1.9 for flat Mo(100). On flat Cu(100) they gave a rise of 2 to 4%, where this model gives under 0.5%."], "members": [{"member": "flat and bare", "r²SCAN": 0.634, "PBEsol": 0.623, "LAK": 0.654}, {"member": "a sheet of graphene", "note": "To fit this cell, the sheet's lattice was turned by 23.4° from the face's shortest vector, and strained by +0.2%. A real sheet may have another angle and a longer moiré, and scatter otherwise.", "r²SCAN": 0.647, "PBEsol": 0.633, "LAK": 0.675}, {"member": "a sheet of hexagonal BN", "note": "To fit this cell, the sheet's lattice was turned by 23.4° from the face's shortest vector, and strained by -1.5%. A real sheet may have another angle and a longer moiré, and scatter otherwise.", "r²SCAN": 0.645, "PBEsol": 0.632, "LAK": 0.67}, {"member": "a thin quenched layer of Al2O3", "r²SCAN": 0.823, "PBEsol": 0.821, "LAK": 0.845}, {"member": "a thin quenched layer of Co"}, {"member": "a thin quenched layer of Rh2O3", "r²SCAN": 0.865, "PBEsol": 0.873, "LAK": 0.877}, {"member": "a thin quenched layer of Ru", "note": "So thin a metal can crystallise as it cools, and its scattering then hangs on how its count of atoms fits the cell. Here each sample formed planes, of 16+16 atoms. Its two samples' drift_lost differs by 0.13.", "r²SCAN": 0.57, "PBEsol": 0.574, "LAK": 0.582}, {"member": "a thin quenched layer of Si3N4", "note": "Its two samples' drift_lost differs by 0.06.", "r²SCAN": 0.859, "PBEsol": 0.864, "LAK": 0.872}, {"member": "a thin quenched layer of SiC", "note": "Its two samples' drift_lost differs by 0.07.", "r²SCAN": 0.861, "PBEsol": 0.865, "LAK": 0.873}, {"member": "a thin quenched layer of SiO2", "r²SCAN": 0.895, "PBEsol": 0.883, "LAK": 0.922}, {"member": "a thin quenched layer of SiO2 with about 4 more O atoms on each nm²"}, {"member": "a thin quenched layer of SiOCH", "r²SCAN": 0.872, "PBEsol": 0.873, "LAK": 0.887}, {"member": "a thin quenched layer of Ta", "note": "So thin a metal can crystallise as it cools, and its scattering then hangs on how its count of atoms fits the cell. Here each sample formed planes, of 13+13 atoms. The two samples have the same energy within 5 meV, and are probably one ordered structure, so their mean isn't one over disorder.", "r²SCAN": 0.789, "PBEsol": 0.789, "LAK": 0.808}, {"member": "a thin quenched layer of TaN", "note": "Sample 2 of the layer is at least partly crystalline: in its most ordered slice of 16 heavy atoms, the strongest Bragg peak off the normal is 0.91 of the way from that of random places to a lattice's.", "r²SCAN": 0.844, "PBEsol": 0.846, "LAK": 0.859}, {"member": "a thin quenched layer of TiN", "note": "So thin a layer of TiN can crystallise as it cools, and its scattering then hangs on how its count of atoms fits the cell. Sample 1 of the layer is at least partly crystalline: in its most ordered slice of 16 heavy atoms, the strongest Bragg peak off the normal is 0.88 of the way from that of random places to a lattice's.", "r²SCAN": 0.818, "PBEsol": 0.822, "LAK": 0.834}]}]}